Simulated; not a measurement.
{"formula": "RhPt", "space_group": "P4/mmm", "property": "relaxed structure and formation energy", "method": {"name": "r²SCAN", "program": "our DFT code", "known_error": "On alloys and other crystals with few anions or none in our tests, it missed measured formation enthalpies by 0.05 eV per atom and volumes by 1.5% on average. Its competing phases and elements may have used any of our builds. Put on one zero, their energies agreed within 0.13 meV per atom in nine of ten, but about one magnetic run in fifty ended in another state."}, "notes": ["A learned potential took the relaxation's first steps, and DFT finished it. No distortion of lower symmetry was looked for, except any that an order of spins or orbitals brings, so the crystal may be unstable against one.", "The values with spin–orbit coupling rest on a further run, with no atom moved. All the others leave it out. In our tests on six compounds, our DFT code and VASP differed by 0.01 eV per atom on average in the coupling's effect on the formation energy.", "The hull is built from a list of measured and predicted phases of these elements, in the same method. Most of those were relaxed by a learned potential and then loosely by DFT, which in a few left the potential's cell as it was.", "In our tests the cohesive energies of 22 transition metals missed by 0.4 eV per atom on average, and a compound carries its elements' errors in proportion.", "The states at the Fermi level are averaged over about 0.1 eV.", "The formation energy is relative to fcc Rh and fcc Pt."], "caution": "Some of these results are doubtful; see the notes after them.", "values": {"formation_energy_eV_per_atom": -0.019, "energy_above_hull_meV_per_atom": 10, "cohesive_energy_eV_per_atom": 5.58, "band_gap_eV": 0.0, "states_at_fermi_level_per_eV_per_atom": 1.69, "unenhanced_sommerfeld_coefficient_mJ_per_K2_per_mol_of_atoms": 3.98, "density_g_per_cm3": 17.07, "volume_Å3_per_atom": 14.49, "magnetic_order": "none", "formation_energy_with_spin_orbit_eV_per_atom": -0.033, "band_gap_with_spin_orbit_eV": 0.0, "states_at_fermi_level_with_spin_orbit_per_eV_per_atom": 1.54, "dimensions_of_bonding": 3, "is_polar": false, "nearest_neighbours_Å": {"Rh–Pt": 2.74}, "neighbours": {"Rh": "8 Pt at 2.74 Å and 4 Rh at 2.74 Å [cuboctahedron]", "Pt": "8 Rh at 2.74 Å and 4 Pt at 2.74 Å [cuboctahedron]"}, "lowest_mixture_of_other_formulas": [{"formula": "RhPt2", "space_group": "Immm", "share_of_atoms": 0.577, "formation_energy_eV_per_atom": -0.028, "structure_is_from": "Alexandria"}, {"formula": "Rh8Pt3", "space_group": "C2/m", "share_of_atoms": 0.423, "formation_energy_eV_per_atom": -0.024, "structure_is_by_analogy": true}], "energy_above_that_mixture_meV_per_atom": 7}, "structure": {"cell": {"a": 2.739, "c": 3.863}, "sites": [["Rh", "1a", 0, 0, 0], ["Pt", "1d", 0.5, 0.5, 0.5]], "relaxed_in": "r²SCAN", "before_relaxation": {"source": "a calculated one from the Alexandria database", "space_group": "P4/mmm", "cell": {"a": 2.764, "c": 3.898}, "sites": [["Rh", "1a", 0, 0, 0], ["Pt", "1d", 0.5, 0.5, 0.5]]}}, "notes_on_the_results": {"notes": ["The crystal lies 10 meV per atom above another structure of this formula, one from Alexandria in space group I4_1/amd. That structure has a formation energy of −0.029 eV per atom and 14.5 Å³ per atom, and is listed with 4 atoms in its primitive cell. On its own mesh of k-points, that structure's gap is zero in r²SCAN.", "The relaxed crystal is itself among the listed phases, one built by analogy with a form of CoPt.", "No lower state came from starting with parallel or opposed spins.", "Spin–orbit coupling's change in the states at the Fermi level is so large that it may come from a sharp peak in the density of states, and is then unreliable."]}, "run_times": {"relaxation_and_ground_state": ["The learned potential PET-MAD, first guess at the structure, which DFT may not use (2 atoms): 15 s on 4 vCPUs (Intel Xeon).", "Our DFT code, r²SCAN single point, 16 runs: from 6 s (2 atoms, 1,792 k-points, light settings) to 15 s (4 atoms, 968 k-points, spin-polarised, light settings) on 4 vCPUs (AMD EPYC), summing to 2.5 min.", "Our DFT code, r²SCAN relaxation, 2 runs (2 atoms): 12 s (2,916 k-points, 4 steps) and 21 s (6,936 k-points, 6 steps) on 4 vCPUs (AMD EPYC).", "Our DFT code, r²SCAN single point with band energies (2 atoms, 1,372 k-points, bands at 603 k-points): 8 s on 4 vCPUs (AMD EPYC).", "Our DFT code, r²SCAN single point with density of states (2 atoms, 5,324 k-points): 10 s on 4 vCPUs (AMD EPYC).", "Our DFT code, r²SCAN+SOC single point with density of states (2 atoms, 5,324 k-points): 15 s on 16 vCPUs (AMD EPYC).", "Together these used 19 vCPU-minutes."]}}